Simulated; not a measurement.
{"series": "CCHCCHC* → CHCCHC* + C*, on the clean faces of conductors", "what_changes": "the face", "about": "These values are gathered from the members' own records, and the series may have further members that aren't given here. A pair of members is compared in the methods that have both. The methods disagree on it if two put it in opposite orders, each by more than any stated margin, and it's otherwise too close to tell if one is within that margin. Signs are counted likewise. A percentage is null where the mean size is within the margin. Agreement between methods doesn't show that they're right.", "quantities": [{"quantity": "the reaction's energy, in eV", "methods_and_checks": ["Plane-wave PAW DFT. rev-vdW-DF2 made the structures and vibrations, from starts that learned potentials proposed, and r²SCAN+rVV10, optB88-vdW and RPBE are single points on those structures. optB88-vdW is close kin to rev-vdW-DF2, so their agreement shows little, and RPBE has no dispersion, so it binds large fragments too weakly. A star marks what is adsorbed. Each fragment is alone in its cell on a clean face, where a film that grows is crowded and rough. Energies are electronic, with no zero-point energy unless they say so. Against 9 binding energies of H, O and small molecules on Ru, Rh and Ir, derived from measurements, the mean absolute error was 0.33 eV (29% of the mean size) in rev-vdW-DF2, 0.49 (43%) in r²SCAN+rVV10, 0.33 (29%) in optB88-vdW and 0.29 (25%) in RPBE. In rev-vdW-DF2, all of them were too strong. RPBE's error is mostly that of NH₃ and two alkanes, which it binds too weakly or not at all. In rev-vdW-DF2, 7 differences between them of over 0.2 eV (0.61 on average) were 25% off, and 100% had the right sign. So rev-vdW-DF2 missed our pass mark (0.2 eV and 25%, with differences under 50% off and 85% right in sign). Trends between faces are barely tested. No measured case had a halogen, a precursor or a large ligand, or was on Mo or a compound."], "members": [{"member": "Rh(111)", "rev-vdW-DF2": -0.06, "r²SCAN+rVV10": -0.2, "optB88-vdW": 0.0, "RPBE": 0.02}, {"member": "Ru(10-11)", "rev-vdW-DF2": -0.76, "r²SCAN+rVV10": -0.91, "optB88-vdW": -0.72, "RPBE": -0.72}], "agreement": {"margin": 0.05, "all methods but RPBE": {"on_each_member's_sign": {"agree": 1, "disagree": 0, "too_close_to_tell": 1}, "on_each_pair's_order": {"agree": 1, "disagree": 0}}, "all methods": {"on_each_member's_sign": {"agree": 1, "disagree": 0, "too_close_to_tell": 1}, "on_each_pair's_order": {"agree": 1, "disagree": 0}}, "r²SCAN+rVV10 against rev-vdW-DF2": {"on_each_member's_sign": {"agree": 2, "disagree": 0}, "on_each_pair's_order": {"agree": 1, "disagree": 0}, "mean_difference": -0.145, "mean_absolute_difference_as_percent_of_the_mean_size": 35.4, "mean_absolute_difference_in_changes_between_members_as_percent_of_their_mean_size": 1.4}, "optB88-vdW against rev-vdW-DF2": {"on_each_member's_sign": {"agree": 1, "disagree": 0, "too_close_to_tell": 1}, "on_each_pair's_order": {"agree": 1, "disagree": 0}, "mean_difference": 0.05, "mean_absolute_difference_as_percent_of_the_mean_size": 12.2, "mean_absolute_difference_in_changes_between_members_as_percent_of_their_mean_size": 2.9}, "RPBE against rev-vdW-DF2": {"on_each_member's_sign": {"agree": 1, "disagree": 0, "too_close_to_tell": 1}, "on_each_pair's_order": {"agree": 1, "disagree": 0}, "mean_difference": 0.06, "mean_absolute_difference_as_percent_of_the_mean_size": 14.6, "mean_absolute_difference_in_changes_between_members_as_percent_of_their_mean_size": 5.7}}}, {"quantity": "the barrier, as the rise from the reactants to the highest of them, the top and the products, in eV", "methods_and_checks": ["Plane-wave PAW DFT. rev-vdW-DF2 made the structures and vibrations, from starts that learned potentials proposed, and r²SCAN+rVV10, optB88-vdW and RPBE are single points on those structures. optB88-vdW is close kin to rev-vdW-DF2, so their agreement shows little, and RPBE has no dispersion, so it binds large fragments too weakly. A star marks what is adsorbed. Each fragment is alone in its cell on a clean face, where a film that grows is crowded and rough. Energies are electronic, with no zero-point energy unless they say so. Against 15 barriers of small molecules on Ru, Rh, Ir and NiAl, derived from measurements (three are those of functionals that match molecular beams, one of them RPBE), the mean absolute error was 0.41 eV (46% of the mean size) in rev-vdW-DF2, 0.50 (55%) in r²SCAN+rVV10, 0.35 (39%) in optB88-vdW and 0.16 (18%) in RPBE. On average rev-vdW-DF2 put the 7 from the gas 0.56 eV (77%) too low, the 5 splittings on the surface 0.29 eV (31%) too low and the 3 recombinations 0.28 eV (22%) too high. In rev-vdW-DF2, 29 differences between them of over 0.2 eV (0.87 on average) were 58% off, and 86% had the right sign. So rev-vdW-DF2 missed our pass mark (0.2 eV and 25%, with differences under 50% off and 85% right in sign). RPBE met it. Trends between faces are barely tested. No measured case had a halogen, a precursor or a large ligand, or was on Mo or a silicide."], "members": [{"member": "Rh(111)", "rev-vdW-DF2": 1.15, "r²SCAN+rVV10": 1.18, "optB88-vdW": 1.19, "RPBE": 1.21}, {"member": "Ru(10-11)", "rev-vdW-DF2": 0.48, "r²SCAN+rVV10": 0.42, "optB88-vdW": 0.55, "RPBE": 0.55}], "agreement": {"margin": 0.05, "all methods but RPBE": {"on_each_member's_sign": {"agree": 2, "disagree": 0}, "on_each_pair's_order": {"agree": 1, "disagree": 0}}, "all methods": {"on_each_member's_sign": {"agree": 2, "disagree": 0}, "on_each_pair's_order": {"agree": 1, "disagree": 0}}, "r²SCAN+rVV10 against rev-vdW-DF2": {"on_each_member's_sign": {"agree": 2, "disagree": 0}, "on_each_pair's_order": {"agree": 1, "disagree": 0}, "mean_difference": -0.015, "mean_absolute_difference_as_percent_of_the_mean_size": 5.5, "mean_absolute_difference_in_changes_between_members_as_percent_of_their_mean_size": 13.4}, "optB88-vdW against rev-vdW-DF2": {"on_each_member's_sign": {"agree": 2, "disagree": 0}, "on_each_pair's_order": {"agree": 1, "disagree": 0}, "mean_difference": 0.055, "mean_absolute_difference_as_percent_of_the_mean_size": 6.7, "mean_absolute_difference_in_changes_between_members_as_percent_of_their_mean_size": 4.5}, "RPBE against rev-vdW-DF2": {"on_each_member's_sign": {"agree": 2, "disagree": 0}, "on_each_pair's_order": {"agree": 1, "disagree": 0}, "mean_difference": 0.065, "mean_absolute_difference_as_percent_of_the_mean_size": 8.0, "mean_absolute_difference_in_changes_between_members_as_percent_of_their_mean_size": 1.5}}}]}